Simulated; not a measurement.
{"formula": "FrFePO4·6H2O", "space_group": "Imm2", "property": "relaxed structure and formation energy", "method": {"name": "r²SCAN+U (U = 2.5 eV on Fe)", "program": "dft", "known_error": "On oxides and halides with a U in our tests, it missed measured formation enthalpies by 0.03 eV per atom and volumes by 1% on average."}, "notes": ["DFT took every step of the relaxation. No distortion of lower symmetry was looked for, except any that an order of spins or orbitals brings, so the crystal may be unstable against one.", "The values with spin–orbit coupling rest on a further run, with no atom moved and the spins started along c. All the others leave it out.", "The hull is built from a list of measured and predicted phases of these elements, in the same method. Most of those were relaxed by a learned potential and then loosely by DFT, which in a few left the potential's cell as it was.", "The energies of the metals with a U, and of O₂, F₂ and Cl₂, each have a shift that is fitted to measured formation enthalpies.", "The formation energy leaves out zero-point energy, which matters with so much hydrogen.", "A label such as H1 counts that element's sites, in the structure's order.", "Nearly all the compounds of Fr from which the hull is built are copies of like elements' compounds, so a missing competing phase is likelier than usual.", "Francium has no stable isotope, so this crystal is radioactive.", "In our tests on oxides, the gap in r²SCAN with a U missed measured ones by 0.5 eV on average, and was about as often too wide as too narrow.", "r²SCAN+U can choose the wrong magnetic order, or give one to a crystal that really has none.", "With a U, an order of the d orbitals can distort a crystal far more than it really does."], "caution": "Some of these results are doubtful; see the notes after them.", "structure": {"cell": {"a": 7.009, "b": 7.206, "c": 10.126}, "sites": [["Fr", "2a", 0, 0, 0], ["Fe", "2b", 0, 0.5, 0.2555], ["H", "4c", 0.3839, 0, 0.4855], ["H", "4d", 0, 0.3841, 0.5156], ["H", "8e", 0.1741, 0.201, 0.6903], ["H", "8e", 0.2132, 0.1824, 0.3071], ["P", "2a", 0, 0, 0.4912], ["O", "2b", 0, 0.5, 0.0411], ["O", "2b", 0, 0.5, 0.4631], ["O", "4c", 0.1799, 0, 0.4025], ["O", "4d", 0, 0.1749, 0.5797], ["O", "8e", 0.2223, 0.3003, 0.2569]], "relaxed_in": "r²SCAN+U (U = 2.5 eV on Fe)", "before_relaxation": {"source": "a guess, made by putting other elements into another crystal's structure, with its cell estimated from like compounds, by learned potentials and a fit to DFT's volumes", "space_group": "F-43m", "cell": {"a": 10.081}, "sites": [["Fr", "4a", 0, 0, 0], ["Fe", "4c", 0.25, 0.25, 0.25], ["H", "48h", 0.1915, 0.1915, 0.5136], ["P", "4b", 0.5, 0.5, 0.5], ["O", "16e", 0.5888, 0.5888, 0.5888], ["O", "24g", 0.0408, 0.25, 0.25]]}}, "values": {"formation_energy_eV_per_atom": -1.441, "energy_above_hull_meV_per_atom": 0, "band_gap_eV": 3.02, "gap_is_direct": false, "least_direct_gap_eV": 3.11, "density_g_per_cm3": 3.13, "volume_Å3_per_atom": 10.23, "magnetic_order": "ferromagnetic", "kind_of_order_is_decided_in_this_method": false, "net_moment_μB_per_formula_unit": 4.0, "formation_energy_with_spin_orbit_eV_per_atom": -1.441, "band_gap_with_spin_orbit_eV": 3.02, "dimensions_of_bonding": 3, "is_polar": true, "nearest_neighbours_Å": {"H–O": 0.99, "P–O": 1.55, "Fe–O": 2.1, "Fr–O": 3.45}, "neighbours": {"Fr": "12 O at 3.45 to 3.72 Å [distorted FrO₁₂ cuboctahedron; 10 more O at 4.27 to 4.36 Å]", "Fe": "6 O (1 at 2.10, 4 at 2.12 and 1 at 2.17 Å) [FeO₆ octahedron, angles 85 to 95°]", "H1, H2, H3 and H4": "1 O at 0.99 Å, facing 1 O at 1.64 to 1.67 Å (O–H···O 171 to 176°)", "P": "4 O at 1.55 Å", "O1, O2 and O5": "2 H at 0.99 Å (111 to 115° apart), 1 Fe at 2.10 to 2.17 Å and 2 Fr at 3.45 to 3.72 Å", "O3 and O4": "1 P at 1.55 Å"}, "lowest_mixture_of_other_formulas": [{"formula": "H2O", "space_group": "Cmc2_1", "share_of_atoms": 0.45, "formation_energy_eV_per_atom": -1.094, "structure_is_from": "the Materials Project"}, {"formula": "Fr2HPO4·2H2O", "space_group": "P2_1/c", "share_of_atoms": 0.28, "formation_energy_eV_per_atom": -1.756, "structure_is_by_analogy": true}, {"formula": "Fe3(PO4)2·4H2O", "space_group": "P2_1/c", "share_of_atoms": 0.25, "formation_energy_eV_per_atom": -1.663, "structure_is_from": "the Materials Project"}, {"formula": "Fe3O4", "space_group": "Imma", "share_of_atoms": 0.018, "formation_energy_eV_per_atom": -1.65, "structure_is_from": "the Materials Project"}, {"formula": "Fe", "share_of_atoms": 0.003}], "energy_above_that_mixture_meV_per_atom": -12}, "notes_on_the_results": {"notes": ["Another state ties with parallel spins, which are shown by convention.", "The crystal's relaxation began in space group F-43m with 25 atoms in the primitive cell, and didn't keep that symmetry.", "The formation energy is relative to bcc Fr (a calculated form, as the solid has never been made), Fe's fitted energy, H₂ molecules, black P (measured enthalpies usually start from red P or else from white P, which lies higher) and O₂'s fitted energy.", "Another structure of this formula, one built by analogy with a form of CsFeH₁₂PO₁₀, in space group F-43m, is level with the crystal, and has nearly the same volume.", "The relaxed crystal is itself among the listed phases, one built by analogy with a form of CsFeH₁₂PO₁₀.", "The lowest calculated mixture of competing phases rests on the fitted energy of Fe, with which that metal's compounds are usually off by 0.1 eV for each of its atoms, and seldom by over 0.3. Alloys and other metal-rich compounds of Fe are left out in r²SCAN+U, and one of them might lower the mixture.", "The magnetic order is undecided, since the lowest states are too close to rank with confidence. The spins lie 7.0 Å or more apart and hardly couple, so they would be paramagnetic at all but the lowest temperatures.", "Occupations of the d shells' natural orbitals, out of 1 for each spin, with U = 2.5 eV on Fe: Fe, majority 1.00 × 3, 0.99 × 2 and minority 0.99, 0.09, 0.08, 0.02 × 2.", "The electrons with a U may settle in several states, and this is the lowest that a search found in this cell. The orbitals with a U have less symmetry than the starting structure, and the atoms were free to follow.", "The band gap runs from the top of the valence bands at the zone-boundary point k = (0.5, 0, 0.5) in the minority spin to the bottom of the conduction bands at Γ in the other. The least direct gap within one spin lies at Γ. Here k is in the reciprocal axes of the conventional cell."]}, "run_times": {"relaxation_and_ground_state": ["r²SCAN+U single point, 13 runs (25 atoms): from 15 s (3×3×3 k-mesh, spin-polarised, light settings) to 2.4 min (4×4×4 k-mesh, spin-polarised) on 4 vCPUs, summing to 13 min.", "r²SCAN+U single point, 4 runs (50 atoms, spin-polarised, light settings): from 17 s to 28 s (both of those: 24 k-points) on 16 vCPUs, summing to 82 s.", "r²SCAN+U search for the lowest filling of the orbitals, 3 runs (25 atoms, 2×2×2 k-mesh, spin-polarised, light settings): 22 to 78 s each on 4 vCPUs (Intel Xeon), summing to 2.7 min.", "r²SCAN+U relaxation, 6 runs (spin-polarised): from 30 s (25 atoms, 48 k-points, 4 steps) to 5.2 min (50 atoms, 90 k-points, 2 steps) on 16 vCPUs, summing to 14 min.", "r²SCAN+U single point with band energies, 3 runs (25 atoms, spin-polarised): from 16 s (3×3×3 k-mesh, bands at 13 k-points) to 82 s (180 k-points, bands at 56 k-points) on 16 vCPUs, summing to 2.2 min.", "r²SCAN+U+SOC single point with band energies (25 atoms, 3×3×3 k-mesh, bands at 13 k-points): 47 s on 16 vCPUs (AMD EPYC).", "Together these used 5.9 vCPU-hours."]}}